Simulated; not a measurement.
{"formula": "BaMo2(P2O7)2", "space_group": "C2/c", "property": "relaxed structure and formation energy", "method": {"name": "r²SCAN+U (U = 2.7 eV on Mo)", "program": "dft", "known_error": "On oxides and halides with a U in our tests, it missed measured formation enthalpies by 0.03 eV per atom and volumes by 1% on average. Its competing phases and elements may have used any of our builds. Put on one zero, their energies agreed within 0.13 meV per atom in nine of ten, but about one magnetic run in fifty ended in another state."}, "notes": ["The hull is built from a list of measured and predicted phases of these elements, in the same method. Most of those were relaxed by a learned potential and then loosely by DFT, which in a few left the potential's cell as it was.", "The energies of the metals with a U, and of O₂, F₂ and Cl₂, each have a shift that is fitted to measured formation enthalpies.", "A label such as Mo1 counts that element's sites, in the structure's order.", "The formation energy is relative to bcc Ba, Mo's fitted energy, black P (measured enthalpies usually start from red P or else from white P, which lies higher) and O₂'s fitted energy.", "Our list of phases has no other structure of this formula, so none was compared.", "The gap in r²SCAN+U may be too narrow, but a U on Mo or W can also open a gap in a crystal that is really a metal.", "r²SCAN+U can choose the wrong magnetic order, or give one to a crystal that really has none."], "caution": "Some of these results are doubtful; see the notes after them.", "structure": {"cell": {"a": 10.884, "b": 10.68, "c": 9.871, "beta": 103.68}, "sites": [["Ba", "4c", 0.25, 0.25, 0], ["Mo", "4a", 0, 0, 0], ["Mo", "4e", 0, 0.4507, 0.25], ["P", "8f", 0.055, 0.3086, 0.5588], ["P", "8f", 0.2239, 0.0454, 0.301], ["O", "8f", 0.0154, 0.1783, 0.5937], ["O", "8f", 0.0379, 0.402, 0.9018], ["O", "8f", 0.0632, 0.3193, 0.4093], ["O", "8f", 0.1342, 0.0859, 0.1659], ["O", "8f", 0.1622, 0.0131, 0.4182], ["O", "8f", 0.1851, 0.4405, 0.2125], ["O", "8f", 0.1917, 0.3291, 0.6609]], "relaxed_in": "r²SCAN+U (U = 2.7 eV on Mo)", "before_relaxation": {"source": "a measured one from the Crystallography Open Database", "space_group": "C2/c", "cell": {"a": 10.813, "b": 10.641, "c": 9.821, "beta": 103.63}, "sites": [["Ba", "4c", 0.25, 0.25, 0], ["Mo", "4a", 0, 0, 0], ["Mo", "4e", 0, 0.4517, 0.25], ["P", "8f", 0.0564, 0.308, 0.5577], ["P", "8f", 0.2226, 0.0452, 0.3002], ["O", "8f", 0.017, 0.176, 0.594], ["O", "8f", 0.0373, 0.402, 0.901], ["O", "8f", 0.065, 0.324, 0.407], ["O", "8f", 0.134, 0.086, 0.164], ["O", "8f", 0.161, 0.012, 0.416], ["O", "8f", 0.183, 0.442, 0.213], ["O", "8f", 0.193, 0.329, 0.659]]}}, "values": {"formation_energy_eV_per_atom": -2.575, "energy_above_hull_meV_per_atom": 0, "band_gap_eV": 4.24, "gap_is_direct": true, "least_direct_gap_eV": 4.24, "density_g_per_cm3": 4.03, "volume_Å3_per_atom": 13.27, "magnetic_order": "ferrimagnetic", "kind_of_order_is_decided_in_this_method": false, "net_moment_μB_per_formula_unit": 3.0, "dimensions_of_bonding": 3, "is_polar": false, "nearest_neighbours_Å": {"P–O": 1.5, "Mo–O": 2.1, "Ba–O": 2.8}, "neighbours": {"Ba": "12 O at 2.80 to 3.36 Å [2 more O at 3.80 Å]", "Mo1 and Mo2": "6 O at 2.10 to 2.14 Å [MoO₆ octahedron, angles 81 to 99°]", "P1 and P2": "4 O at 1.50 to 1.62 Å", "O1, O2, O4, O5 and O6": "1 P at 1.51 to 1.53 Å, 1 Mo at 2.11 to 2.14 Å (P–O–Mo 129 to 151°) and 1 Ba at 2.80 to 3.12 Å", "O3": "1 P at 1.50 Å and 1 Mo at 2.10 Å (P–O–Mo 135°)", "O7": "2 P at 1.60 and 1.62 Å (131° apart) and 1 Ba at 3.36 Å"}, "shortest_distances_of_other_pairs_Å": {"Ba–P": 3.29, "Ba–Mo": 3.81}, "lowest_mixture_of_other_formulas": [{"formula": "MoPO4", "space_group": "Cmcm", "share_of_atoms": 0.571, "formation_energy_eV_per_atom": -2.339, "structure_is_by_analogy": true}, {"formula": "BaP2O6", "space_group": "P2_1/c", "share_of_atoms": 0.429, "formation_energy_eV_per_atom": -2.836, "structure_is_from": "the Materials Project"}], "energy_above_that_mixture_meV_per_atom": -23}, "measured": ["Measured at an unlisted temperature: a = 10.813 Å, b = 10.641 Å, c = 9.821 Å and β = 103.63° (Leclaire et al., Zeitschrift für anorganische und allgemeine Chemie, 1992; COD 1001516). The relaxed volume is 1.5% larger. In the measured cell, the relaxed fractional coordinates put every atom within 0.06 Å of its measured place.", "Measured: volume 13.07 Å³/atom (diffraction)."], "notes_on_the_results": {"notes": ["DFT reaches this structure both by itself and after a learned potential has taken the relaxation's first steps. No distortion of lower symmetry was looked for, except any that an order of spins or orbitals brings, so the crystal may be unstable against one.", "Through its 12 O, Ba shares faces with 2 Mo, edges with 6 P, and corners with 4 Mo and 2 P. Through its 6 O, Mo1 shares faces with 2 Ba, and corners with 6 P. Through its 6 O, Mo2 shares corners with 4 Ba and 6 P. Through its 4 O, P1 shares an edge with 1 Ba, and corners with 1 Ba, 3 Mo and 1 P (P–O–P 131°). Through its 4 O, P2 shares edges with 2 Ba, and corners with 3 Mo and 1 P (P–O–P 131°).", "The relaxed crystal is itself among the listed phases, one from the Materials Project, and the Materials Project or the COD lists a sample in its space group.", "The magnetic order is undecided, since the lowest states are too close to rank with confidence.", "The gap depends on the order: in r²SCAN+U and on the same k-points, another state, with opposed spins and no net moment, has a gap that is 0.08 eV wider.", "Occupations of the d shells' natural orbitals, out of 1 for each spin, with U = 2.7 eV on Mo: Mo1, majority 0.98 × 3, 0.26, 0.25 and minority 0.23, 0.22, 0.10, 0.08, 0.07; Mo2, majority 0.98 × 3, 0.26 × 2 and minority 0.23 × 2, 0.09 × 2, 0.07.", "The band gap is direct, at Γ. Both edges of the gap belong to the majority spin. The valence bands are as high at the zone-boundary point k = (0, 1, 0), to within 0.01 eV. Here k is in the reciprocal axes of the conventional cell."]}, "run_times": {"relaxation_and_ground_state": ["The learned potential PET-MAD, first guess at the structure, which DFT may not use (42 atoms): 19 s on 4 vCPUs (AMD EPYC).", "r²SCAN+U single point, 18 runs (spin-polarised): from 10 s (42 atoms, 18 k-points, light settings) to 2.0 min (84 atoms, 48 k-points) on 16 vCPUs (AMD EPYC), summing to 8.5 min.", "r²SCAN+U single point (42 atoms, 18 k-points, light settings): 24 s on 4 vCPUs (AMD EPYC).", "r²SCAN+U relaxation, 2 runs (42 atoms, spin-polarised): 18 s (12 k-points, 5 steps) and 29 s (18 k-points, 8 steps) on 16 vCPUs (AMD EPYC).", "r²SCAN+U single point with band energies, 2 runs (42 atoms, 96 k-points, spin-polarised): 67 s (bands at 16 k-points) and 1.9 min (bands at 84 k-points) on 16 vCPUs (AMD EPYC).", "Together these used 3.3 vCPU-hours."]}}